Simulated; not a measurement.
{"material": "amorphous SiO₂/largely crystalline HfO₂ with an oxide layer of Li", "family": "dipole layers between amorphous silica and largely crystalline hafnia", "design": {"dopant": "Li", "codopant": null, "share": 50}, "added_cations_1e14_per_cm2": {"Li": 7.26}, "method": "Learned potentials made this structure. NEP89 quenched the two films, and PET-MAD relaxed them, and then, with every mass set to 25 u, melted the middle of the stack at 5000 K, held it at 3200 K for 4.5 ps, cooled it to 1400 K in 9 ps and then to 100 K, and relaxed it. r²SCAN at 500 eV (PAW, Γ point, dipole correction) then relaxed it for up to 12 steps, towards 0.12 eV/Å. Atoms tagged 0 stayed where the potentials put them, and those tagged 2 moved as one body. The undoped stacks' and crystalline oxides' values were calculated beforehand in the DFT code, with the same PAW files. A threshold shift is the vacuum step of a blank, which is the same stack with a layer of HfO₂, less this stack's.", "check_against_measurements": "This method missed its check: for six elements, differences between mean shifts were 0.32 V off, where 0.25 was allowed and predicting no change gives 0.44. That supports a large change's direction, and not its size. The other quantities are unchecked. No measured shift was compared for Li.", "limits": "There is no silicon channel, gate metal or fixed charge, and the layer was put at the interface by hand. The potentials have no explicit long-range electrostatics. PET-MAD's energies favour large dipoles more than r²SCAN's do, so it probably exaggerates differences between layers. The slab's free faces can set its gap. The melt's height is fixed by an assumed volume for each oxide, which the added thickness mostly repeats.", "note": "This is one small glass. Its step scatters from glass to glass by 0.6 to 1.2 V, depending on the layer, so only the mean of many is a prediction. A state's shares are as the DFT code divides it among the atoms, and another division would give other shares.", "zero_of_the_shifts": "The blank only adds HfO₂ to HfO₂, which should shift nothing, yet its vacuum step lies 0.26 ± 0.05 V from that of the stack with no layer, for an unknown cause. So the zero of these shifts is unsure by about that much, and those from the blank were mostly more negative than the measured ones.", "threshold_shift_of_all_cells_V": {"mean": -0.852, "standard_error": 0.079, "cells": 126, "mean_from_the_stack_with_no_layer": -0.586}, "r2SCAN": {"vacuum_step_hafnia_less_silica_eV": -0.168, "slab_gap_eV": 4.425, "highest_filled_state_shares": {"Si": 0.05, "O": 0.94, "Hf": 0.0, "Li": 0.01}, "lowest_empty_state_shares": {"Si": 0.21, "O": 0.68, "Hf": 0.02, "Li": 0.09}, "threshold_shift_V": -1.974, "largest_force_left_eV_per_angstrom": 0.073, "dopants": {"Li": {"effective_coordination_number": 2.86, "oxygen_bond_angstrom": 1.915, "share_of_its_oxygens_on_Si": 0.79, "share_of_its_oxygens_on_Hf": 0.42}}, "Si_O_Si_bridges": 42, "oxygens_on_one_Si": 12, "O_O_bonds": 0}, "structure_from_the_learned_potentials": {"cell_angstrom": [10.5, 10.5, 27.0], "elements": "Si Si O O O Si O Si Si O O Si O O Si O O O O O O Si O O Si Si Si Si O O O Si O O O O Si O Si O O O O O Si O O O Si O O Si O Si O O Si O O O Si O Si O O O O O Si O Si O Hf O Hf O O O O O O O O O Hf Hf Hf Hf O O O O O O O Hf Hf Hf O O O O O Hf Hf O O O O Hf O Hf O O O Hf O Hf Hf O Hf O O Hf O O O O Hf Hf Hf O Hf O O O O O Hf O Hf O O O Li O Li O O Li Li Li Li Li O Li", "tags": "110100111011100001001011010000100110001000000011011111000101111100111011111111111121212121222112112221222221222212122122121212212121112121111222111111111111", "positions_angstrom": [[9.227, 6.993, 12.418], [5.761, 7.549, 9.464], [6.332, 1.3, 5.151], [2.415, 2.78, 13.797], [5.314, 8.679, 8.358], [4.929, 1.329, 6.005], [2.912, 0.754, 12.029], [8.24, 3.089, 10.363], [3.92, 8.206, 14.437], [9.841, 3.925, 6.878], [9.101, 7.393, 10.821], [5.804, 3.035, 12.178], [1.438, 2.769, 11.289], [1.359, 10.039, 5.398], [8.41, 9.022, 7.345], [3.289, 8.158, 5.578], [5.456, 6.79, 6.374], [8.914, 4.025, 11.531], [3.045, 9.826, 7.59], [9.927, 9.384, 6.916], [4.522, 6.637, 9.995], [8.284, 3.799, 7.34], [1.302, 0.519, 9.937], [2.422, 8.922, 14.48], [10.483, 0.13, 6.043], [9.569, 9.835, 12.958], [7.74, 1.018, 5.925], [6.879, 6.454, 7.069], [4.402, 2.863, 6.085], [0.426, 1.409, 6.913], [9.375, 1.868, 10.352], [3.821, 6.833, 6.357], [3.861, 0.31, 5.314], [4.192, 3.041, 11.743], [7.716, 6.764, 12.998], [8.003, 7.577, 6.74], [0.567, 2.962, 7.304], [3.082, 6.84, 7.835], [0.519, 1.908, 10.205], [7.867, 2.301, 6.912], [8.279, 9.181, 8.937], [9.19, 0.723, 5.172], [6.716, 6.516, 8.688], [3.444, 5.372, 5.73], [4.472, 10.071, 8.364], [1.948, 3.514, 6.73], [8.301, 4.651, 14.144], [4.022, 0.007, 9.84], [2.856, 9.693, 5.96], [0.289, 0.318, 12.867], [6.756, 2.68, 10.836], [3.402, 5.814, 9.053], [6.572, 8.272, 10.656], [6.948, 5.436, 13.625], [8.104, 3.951, 8.931], [0.556, 2.949, 8.922], [3.469, 4.04, 6.68], [2.341, 8.823, 11.078], [7.447, 10.14, 6.707], [8.718, 9.977, 14.312], [2.791, 2.389, 12.323], [0.417, 10.412, 16.149], [9.477, 4.262, 13.036], [10.216, 5.722, 12.736], [3.98, 4.497, 8.185], [5.157, 0.792, 7.538], [2.135, 5.77, 10.002], [10.08, 8.214, 13.072], [2.629, 10.342, 10.691], [7.414, 4.981, 6.644], [8.143, 8.714, 10.494], [8.565, 9.788, 11.62], [7.408, 6.764, 17.744], [2.085, 0.221, 18.064], [7.37, 1.496, 17.69], [5.74, 5.476, 17.706], [9.066, 0.221, 17.839], [3.836, 7.013, 13.395], [8.891, 5.467, 17.247], [0.527, 2.553, 16.194], [6.033, 5.424, 14.928], [9.223, 2.776, 18.05], [2.162, 9.693, 21.84], [5.592, 7.996, 18.149], [2.16, 3.009, 20.315], [2.169, 3.894, 16.511], [5.659, 8.258, 20.321], [9.052, 9.405, 16.266], [3.91, 6.854, 19.835], [5.68, 2.804, 18.172], [9.161, 9.689, 21.845], [7.409, 9.376, 20.028], [2.159, 1.633, 21.787], [9.177, 7.923, 18.175], [3.837, 10.315, 16.379], [3.912, 0.344, 21.412], [2.063, 9.286, 16.556], [9.373, 3.789, 16.055], [2.16, 6.883, 21.79], [0.41, 9.376, 20.025], [0.413, 6.855, 19.834], [7.419, 8.057, 16.237], [0.41, 4.126, 20.022], [5.66, 3.01, 20.315], [7.411, 0.342, 21.413], [2.158, 4.441, 21.842], [7.408, 6.856, 19.834], [3.943, 2.65, 16.275], [3.909, 1.605, 19.831], [7.41, 5.593, 21.414], [0.412, 1.604, 19.829], [9.16, 3.009, 20.315], [0.521, 5.099, 16.026], [5.661, 4.438, 21.844], [5.677, 0.282, 18.04], [3.91, 5.593, 21.416], [7.411, 1.605, 19.83], [5.674, 9.344, 16.502], [0.411, 5.592, 21.413], [9.161, 6.88, 21.788], [0.359, 1.288, 17.75], [3.91, 4.127, 20.027], [2.152, 7.94, 18.106], [9.16, 8.259, 20.319], [3.909, 7.761, 16.092], [3.913, 9.379, 20.024], [9.16, 1.629, 21.784], [0.311, 7.9, 16.117], [2.161, 8.259, 20.318], [3.894, 1.291, 17.773], [0.411, 0.344, 21.411], [2.108, 5.426, 17.936], [3.865, 6.51, 17.681], [3.754, 5.114, 16.07], [5.66, 9.687, 21.849], [5.246, 9.126, 14.47], [9.161, 4.439, 21.842], [2.16, 2.752, 18.19], [5.542, 3.94, 16.392], [7.222, 0.149, 16.128], [0.311, 6.54, 17.584], [5.661, 1.627, 21.782], [7.411, 4.127, 20.025], [5.657, 6.878, 21.79], [1.075, 4.425, 10.396], [6.167, 2.154, 13.423], [1.916, 10.022, 13.108], [6.144, 4.664, 12.449], [7.403, 3.006, 16.203], [0.953, 7.549, 14.313], [0.758, 1.788, 14.177], [4.198, 5.428, 14.183], [3.502, 7.324, 11.623], [6.915, 0.625, 14.166], [10.112, 3.188, 13.981], [1.335, 7.54, 10.173]]}, "structure_after_r2SCAN": {"cell_angstrom": [10.5, 10.5, 27.0], "elements": "Si Si O O O Si O Si Si O O Si O O Si O O O O O O Si O O Si Si Si Si O O O Si O O O O Si O Si O O O O O Si O O O Si O O Si O Si O O Si O O O Si O Si O O O O O Si O Si O Hf O Hf O O O O O O O O O Hf Hf Hf Hf O O O O O O O Hf Hf Hf O O O O O Hf Hf O O O O Hf O Hf O O O Hf O Hf Hf O Hf O O Hf O O O O Hf Hf Hf O Hf O O O O O Hf O Hf O O O Li O Li O O Li Li Li Li Li O Li", "tags": "110100111011100001001011010000100110001000000011011111000101111100111011111111111121212121222112112221222221222212122122121212212121112121111222111111111111", "positions_angstrom": [[9.071, 6.877, 12.349], [5.735, 7.533, 9.458], [6.332, 1.3, 5.151], [2.265, 2.825, 13.767], [5.314, 8.679, 8.358], [4.929, 1.329, 6.005], [2.796, 0.719, 12.033], [8.145, 3.015, 10.304], [3.66, 7.886, 14.231], [9.841, 3.925, 6.878], [8.983, 7.298, 10.755], [5.674, 2.922, 12.032], [1.321, 2.732, 11.291], [1.359, 10.039, 5.398], [8.41, 9.022, 7.345], [3.289, 8.158, 5.578], [5.456, 6.79, 6.374], [8.761, 3.99, 11.444], [3.045, 9.826, 7.59], [9.927, 9.384, 6.916], [4.505, 6.611, 9.975], [8.284, 3.799, 7.34], [1.273, 0.52, 9.88], [2.157, 8.584, 14.272], [10.483, 0.13, 6.043], [9.465, 9.727, 12.903], [7.74, 1.018, 5.925], [6.879, 6.454, 7.069], [4.402, 2.863, 6.085], [0.426, 1.409, 6.913], [9.307, 1.819, 10.27], [3.821, 6.833, 6.357], [3.861, 0.31, 5.314], [4.039, 2.995, 11.664], [7.559, 6.628, 12.902], [8.003, 7.577, 6.74], [0.567, 2.962, 7.304], [3.082, 6.84, 7.835], [0.447, 1.877, 10.174], [7.867, 2.301, 6.912], [8.279, 9.181, 8.937], [9.19, 0.723, 5.172], [6.716, 6.516, 8.688], [3.444, 5.372, 5.73], [4.472, 10.071, 8.364], [1.948, 3.514, 6.73], [8.122, 4.512, 14.046], [3.995, 0.022, 9.832], [2.856, 9.693, 5.96], [0.214, 0.17, 12.81], [6.651, 2.553, 10.703], [3.39, 5.804, 9.044], [6.516, 8.271, 10.648], [6.774, 5.291, 13.497], [8.104, 3.951, 8.931], [0.556, 2.949, 8.922], [3.469, 4.04, 6.68], [2.283, 8.815, 11.001], [7.447, 10.14, 6.707], [8.523, 9.86, 14.177], [2.664, 2.354, 12.311], [0.134, 10.088, 15.968], [9.316, 4.155, 12.953], [10.072, 5.622, 12.709], [3.98, 4.497, 8.185], [5.157, 0.792, 7.538], [2.108, 5.776, 9.979], [9.921, 8.097, 12.996], [2.586, 10.343, 10.656], [7.414, 4.981, 6.644], [8.089, 8.663, 10.46], [8.525, 9.756, 11.536], [7.116, 6.474, 17.5], [1.808, -0.089, 17.845], [7.072, 1.199, 17.454], [5.468, 5.174, 17.485], [8.772, -0.056, 17.634], [3.582, 6.691, 13.19], [8.618, 5.178, 17.053], [0.256, 2.232, 15.941], [5.8, 5.203, 14.746], [8.95, 2.492, 17.808], [1.868, 9.401, 21.59], [5.317, 7.704, 17.909], [1.866, 2.716, 20.065], [1.912, 3.58, 16.193], [5.366, 7.965, 20.07], [8.768, 9.115, 16.104], [3.616, 6.562, 19.584], [5.396, 2.513, 17.929], [8.868, 9.397, 21.595], [7.116, 9.084, 19.778], [1.866, 1.34, 21.537], [8.879, 7.652, 17.923], [3.543, 10.016, 16.141], [3.618, 0.051, 21.162], [1.779, 8.978, 16.341], [9.097, 3.498, 15.885], [1.867, 6.591, 21.54], [0.117, 9.084, 19.774], [0.119, 6.563, 19.583], [7.137, 7.761, 15.985], [0.116, 3.834, 19.772], [5.366, 2.717, 20.065], [7.118, 0.05, 21.163], [1.864, 4.149, 21.591], [7.115, 6.564, 19.584], [3.707, 2.335, 16.027], [3.615, 1.313, 19.581], [7.117, 5.3, 21.163], [0.119, 1.312, 19.579], [8.867, 2.716, 20.064], [0.236, 4.794, 15.797], [5.368, 4.145, 21.594], [5.382, -0.016, 17.805], [3.616, 5.3, 21.165], [7.118, 1.312, 19.58], [5.385, 9.047, 16.265], [0.117, 5.3, 21.162], [8.867, 6.587, 21.537], [0.097, 0.992, 17.516], [3.617, 3.835, 19.776], [1.883, 7.63, 17.869], [8.867, 7.966, 20.069], [3.676, 7.446, 15.868], [3.62, 9.087, 19.773], [8.867, 1.336, 21.533], [0.044, 7.579, 15.895], [1.868, 7.967, 20.067], [3.604, 0.991, 17.53], [0.118, 0.051, 21.161], [1.838, 5.119, 17.657], [3.587, 6.193, 17.453], [3.508, 4.813, 15.83], [5.366, 9.394, 21.599], [4.962, 8.835, 14.226], [8.867, 4.147, 21.592], [1.88, 2.455, 17.913], [5.278, 3.644, 16.162], [6.928, -0.147, 15.912], [0.038, 6.226, 17.351], [5.368, 1.335, 21.532], [7.117, 3.835, 19.775], [5.364, 6.586, 21.54], [1.074, 4.386, 10.36], [5.974, 2.019, 13.275], [1.79, 9.762, 12.941], [6.058, 4.533, 12.259], [7.128, 2.709, 15.964], [0.712, 7.208, 14.143], [0.553, 1.612, 14.04], [3.939, 5.115, 13.979], [3.293, 7.171, 11.48], [6.73, 0.456, 14.0], [9.889, 2.969, 13.776], [1.276, 7.561, 10.048]]}, "run_times": ["melt and quench of 2 cells with the learned potential PET-MAD, 64 runs (156 atoms): 1,979 to 5,468 s each on 4 vCPUs (AMD EPYC, Intel Xeon).", "r²SCAN relaxation, 126 runs (156 atoms): 79 to 797 s each on 16 vCPUs (AMD EPYC, Intel Xeon).", "HSE06 single point, 4 runs (156 atoms): 360 to 636 s each on 16 vCPUs (AMD EPYC, Intel Xeon)."]}